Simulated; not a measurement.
{"formula": "Na3WO4Cl", "space_group": "P4/nmm", "property": "relaxed structure and ground state", "method": {"name": "vdW-DF3-opt2", "program": "VASP 6.6.1", "in_general": "The crystal is relaxed with density functional theory in VASP, a plane-wave PAW code, using vdW-DF3-opt2, a nonlocal van der Waals functional, with spin. DFT starts from a learned potential's guess (PET-MAD or PET-OMat) where that lies near the starting structure, and from the starting structure too where the guess goes far. A few collinear magnetic orders are tried wherever a moment survives, and the relaxation keeps the starting symmetry unless such an order lowers it. All this is at 0 K, for perfectly ordered crystals, without zero-point energy, spin–orbit coupling or a Hubbard U. VASP gives the energies, forces and stresses, and our own optimiser moves the atoms and the cell, with the stress corrected for the finite cutoff."}, "values": {"volume_Å3_per_atom": 16.52, "density_g_per_cm3": 3.93, "formation_energy_eV_per_atom": -2.229, "band_gap_eV": 4.57, "least_direct_gap_eV": 4.6, "magnetic_order": "none"}, "structure": {"origin_choice": 2, "cell": {"a": 7.482, "c": 5.311}, "sites": [["Na", "2c", 0.25, 0.25, 0.3542], ["Na", "4d", 0, 0, 0], ["W", "2b", 0.75, 0.25, 0.5], ["O", "8i", 0.25, 0.5585, 0.2967], ["Cl", "2c", 0.25, 0.25, 0.8383]], "relaxed_in": "vdW-DF3-opt2", "starting_structure": "a measured one from the Crystallography Open Database", "before_relaxation": {"space_group": "P4/nmm", "origin_choice": 2, "cell": {"a": 7.518, "c": 5.36}, "sites": [["Na", "2c", 0.25, 0.25, 0.3603], ["Na", "4d", 0, 0, 0], ["W", "2b", 0.75, 0.25, 0.5], ["O", "8i", 0.25, 0.5611, 0.3019], ["Cl", "2c", 0.25, 0.25, 0.8435]]}}, "measured": ["Measured at an unlisted temperature: a = 7.518 Å and c = 5.360 Å (Han et al., Journal of Solid State Chemistry, 2016; COD 1561544). The relaxed volume is 1.9% smaller. In the measured cell, the relaxed fractional coordinates put every atom within 0.04 Å of its measured place."], "notes_on_the_results": {"notes": ["Relaxed Na₃WO₄Cl: space group P4/nmm, 18 atoms in the primitive cell, 16.52 Å³ per atom, 3.93 g/cm³", "Neighbours: Na1 has 4 O at 2.33 Å and 2 Cl at 2.57 and 2.74 Å [NaO₄Cl₂ octahedron, angles 82 to 98°]. Na2 has 4 O at 2.48 Å and 2 Cl at 2.78 Å [NaO₄Cl₂ octahedron, angles 79 to 101°]. W has 4 O at 1.79 Å [WO₄ tetrahedron]. O has 1 W at 1.79 Å and 3 Na (1 at 2.33 and 2 at 2.48 Å). Cl has 6 Na (1 at 2.57, 1 at 2.74 and 4 at 2.78 Å). The shortest Na–Na distance is 3.25 Å and Na–W 3.75 Å.", "Formation energy: −2.229 eV per atom, from bcc Na (space group Im-3m), bcc W (space group Im-3m), O₂ molecules and Cl₂ molecules.", "Magnetism: no moments survive from a start with parallel spins.", "Band gap (vdW-DF3-opt2): 4.57 eV, indirect, from Z to Γ. The least direct gap is 4.60 eV, at Γ."]}, "run_times": {"this_calculation": ["VASP, vdW-DF3-opt2 single point, 2 runs (18 atoms): 57 s (16 k-points, spin-polarised, light settings) and 69 s (72 k-points) on 32 vCPUs.", "The learned potential PET-OMat, finite-difference Hessian to precondition DFT's relaxation (18 atoms): 10 s on 4 vCPUs (Intel Xeon).", "VASP, vdW-DF3-opt2 relaxation (18 atoms, 16 k-points, 3 steps): 2.1 min on 32 vCPUs (AMD EPYC).", "VASP, vdW-DF3-opt2 single point with band energies (18 atoms, 45 k-points, bands at 61 k-points): 2.7 min on 32 vCPUs (AMD EPYC).", "Together these used 3.7 vCPU-hours."]}}